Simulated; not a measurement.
{"series": "Ti through openings in monolayer 1T-HfS₂", "what_changes": "the opening", "about": "These values are gathered from the members' own records, and the series may have further members that aren't given here. A pair of members is compared in the methods that have both. The methods disagree on it if two put it in opposite orders, each by more than any stated margin, and it's otherwise too close to tell if one is within that margin. Signs are counted likewise. A percentage is null where the mean size is within the margin. Agreement between methods doesn't show that they're right.", "quantities": [{"quantity": "the barrier for one neutral atom to pass through, from where it lands on the upper face (0 where it falls into the opening; a low one can hide a deep trap, as it leaves out the energy to get away), in eV"}, {"quantity": "the atom's binding energy in the deepest minimum that was found at the opening with the sheet's atoms in their places, from the free atom (positive where it binds), in eV", "methods_and_checks": ["Plane-wave PAW DFT in our DFT code, on a neutral, free-standing sheet. r²SCAN+rVV10 (in TaS₂ and NbS₂, rev-vdW-DF2) relaxed the minima and paths, which the learned potential PET-MAD-S 1.6 proposed, and the other functionals are single points at its structures. The barriers are unchecked, as we found no measured one for a metal's passage through a known opening. Against related measurements, mostly on supported sheets or bulk crystals, r²SCAN+rVV10 missed two of our marks. Taking a top under the free atom's energy plus 0.3 eV as passable, it gave 4 of 5 reported outcomes (3 of them inferred with DFT's help), but not the only one that was blocked, Au at bilayer silica. For K on graphene it gave a binding 46% (0.46 eV) stronger, and a height just over 7% lower, than those on graphite, against marks of 25% and 7%. It met our marks on 6 bond lengths in graphene's holes (1.2% off on average; 4 are EXAFS fits of N-doped carbon powders) and on adatoms' sites and magnetism (5 of 6 right, but not Co's site). The search can miss a lower path or minimum. A second one, with other random starts and twice the effort, moved 5 of 58 random cases' barriers by over 0.1 eV: one down by 0.4 eV (53%), and four up by 8 to 14%. Another learned potential led DFT to a barrier over 0.1 eV lower in 2 of 27 (by 4 to 5%), and to such a deeper minimum in 1 of 28 (by 7% of its binding). Cells about twice as large moved 10 barriers by 0.05 eV on average (1.5% of their mean, but 45% of the smallest), and their binding energies by up to 7%, though the cases that depend most on the k-mesh weren't among them. In 4 cases VASP, on the same structures, differed by up to 0.02 eV in the barrier (at most 8%) and up to 0.13 eV in the binding energy (29% of that one)."], "members": [{"member": "no defect", "note": "The finer k-mesh moved r²SCAN+rVV10's binding energy from 4.46 to 4.10 eV, so it probably depends on the cell's size too. On that mesh the guest leaves a band partly filled, which at this coverage costs an energy that a lone atom wouldn't pay.", "r²SCAN+rVV10": 4.1, "HSE06+rVV10": 3.79, "rev-vdW-DF2": 4.7, "RPBE": 4.07}, {"member": "one S vacancy in the upper face", "note": "In r²SCAN+rVV10 a minimum away from the opening lies 0.09 eV deeper. The finer k-mesh moved r²SCAN+rVV10's barrier from 2.05 to 2.34 eV, so it probably depends on the cell's size too. On that mesh the guest leaves a band partly filled, which at this coverage costs an energy that a lone atom wouldn't pay.", "r²SCAN+rVV10": 4.46, "HSE06+rVV10": 4.29, "rev-vdW-DF2": 4.96, "RPBE": 4.33}, {"member": "two S vacancies, one in each face and as close as they can be", "r²SCAN+rVV10": 4.63, "HSE06+rVV10": 4.49, "rev-vdW-DF2": 5.18, "RPBE": 4.52}], "agreement": {"margin": 0.1, "all methods": {"on_each_member's_sign": {"agree": 3, "disagree": 0}, "on_each_pair's_order": {"agree": 3, "disagree": 0}}, "HSE06+rVV10 against r²SCAN+rVV10": {"on_each_member's_sign": {"agree": 3, "disagree": 0}, "on_each_pair's_order": {"agree": 3, "disagree": 0}, "mean_difference": -0.207, "mean_absolute_difference_as_percent_of_the_mean_size": 4.7, "mean_absolute_difference_in_changes_between_members_as_percent_of_their_mean_size": 32.1}, "rev-vdW-DF2 against r²SCAN+rVV10": {"on_each_member's_sign": {"agree": 3, "disagree": 0}, "on_each_pair's_order": {"agree": 3, "disagree": 0}, "mean_difference": 0.55, "mean_absolute_difference_as_percent_of_the_mean_size": 12.5, "mean_absolute_difference_in_changes_between_members_as_percent_of_their_mean_size": 18.9}, "RPBE against r²SCAN+rVV10": {"on_each_member's_sign": {"agree": 3, "disagree": 0}, "on_each_pair's_order": {"agree": 3, "disagree": 0}, "mean_difference": -0.09, "mean_absolute_difference_as_percent_of_the_mean_size": 2.0, "mean_absolute_difference_in_changes_between_members_as_percent_of_their_mean_size": 18.9}}}]}